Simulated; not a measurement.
{"formula": "Pt3CuBe2", "space_group": "P4/mmm", "property": "electric field gradients and quadrupole couplings", "method": {"name": "r²SCAN", "program": "dft", "known_error": "These runs use's own PAW data, which differ from the ground state's."}, "notes": ["The gradients are for atoms at rest. Vzz is the tensor's principal value of largest size. A coupling is the size of eQVzz/h, for the isotope's tabulated quadrupole moment Q (Stone, IAEA, INDC(NDS)-0833, 2021). A site's number counts its element's sites in the structure's order.", "Spin–orbit coupling is left out, which can move the gradients at and beside Pt. In our tests it moved some heavy elements' by next to nothing, and Bi's in Bi₂Se₃ by over half."], "caution": "Some of these results are doubtful; see the notes after them.", "values": {"sites": {"Pt1": {"Vzz_1e21_V_per_m2": 4.18, "asymmetry": 0.0, "Vzz_axis": "along c"}, "Pt2": {"Vzz_1e21_V_per_m2": 9.27, "asymmetry": 0.0, "Vzz_axis": "along c"}, "Cu": {"Vzz_1e21_V_per_m2": 0.9, "asymmetry": 0.0, "isotope": "63Cu", "quadrupole_coupling_size_MHz": 4.8, "highest_NQR_line_MHz": 2.4}, "Be": {"Vzz_1e21_V_per_m2": -0.03}}}, "structure": {"cell": {"a": 2.794, "c": 9.248}, "sites": [["Pt", "1a", 0, 0, 0], ["Pt", "2g", 0, 0, 0.3067], ["Cu", "1d", 0.5, 0.5, 0.5], ["Be", "2h", 0.5, 0.5, 0.1612]], "relaxed_in": "r²SCAN", "starting_structure": "a calculated one from the Open Quantum Materials Database"}, "ground_state": {"method": "r²SCAN", "program": "dft", "energy_above_hull_meV_per_atom": 0, "magnetic_order": "none"}, "notes_on_the_results": {"notes": ["By Löwdin's projections in the DFT code, Pt1's d orbitals hold 8.90 electrons, and dxy + dx²−y² − (dxz + dyz)/2 − dz² is −0.01, with z along the axis of Vzz; Pt2's d orbitals hold 9.01 electrons, and dxy + dx²−y² − (dxz + dyz)/2 − dz² is −0.05, with z along the axis of Vzz. These counts move charge from anions to cations, so they compare only between sites with like neighbours, and to about 0.03 electron. A positive imbalance makes Vzz more positive, but uneven p orbitals, which aren't counted, often outweigh it.", "The gradient at Pt1 and Pt2 is what is left of large parts that cancel.", "At Cu and Be, a coarser mesh of k-points may change the gradient by up to a quarter, or by 0.04 × 10²¹ V/m² where it is small.", "We haven't compared a gradient at Pt1 and Pt2 with measurement, so the known error doesn't cover it.", "At Be the asymmetry comes out as 0.00, and 9Be's coupling and highest NQR line as 0.034 and 0.017 MHz. Only Vzz is given as a value, and it shows only that the gradient is near zero, since in a metal so small a one may be mostly the k-mesh's noise."]}, "run_times": {"this_property": ["r²SCAN single point with electric field gradients (6 atoms, 5,292 k-points): 26 s on 4 vCPUs (Intel Xeon).", "r²SCAN single point with electric field gradients on a coarser k-mesh as a check (6 atoms, 2,560 k-points): 33 s on 4 vCPUs (Intel Xeon).", "r²SCAN single point (6 atoms, 1,200 k-points): 28 s on 4 vCPUs (Intel Xeon).", "Together these used 5.8 vCPU-minutes."]}}